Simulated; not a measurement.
{"formula": "SrGd2O4", "space_group": "Pnma", "property": "vacancy", "of": {"defect": "O vacancy", "site": ["O", "4c", 0.1302, 0.25, 0.5185], "charge": 0}, "method": {"name": "r²SCAN supercell, relaxed in a fixed cell", "program": "dft", "known_error": "In 25 pure metals the vacancy's energy was 0.3 eV from the measured one on average and up to 1.1 eV off, and O's in twelve oxides 0.8 eV and up to 1.9; no alloy or metallic compound was checked, and of magnetic compounds only two oxides, whose O vacancies were 0.3 and 0.9 eV too high."}, "notes": ["It is in an antiferromagnetic supercell of 84 atoms that repeats every 10.1 Å.", "In the compound the chemical potential of O is at most its element's, and wherever it is lower, the vacancy costs less by as much.", "Only the neutral defect was calculated, though in a crystal with a gap a charged one may cost less.", "An element's sites are numbered in the order in which the structure lists them.", "The remaining notes are on the crystal's structure and ground state.", "The gap in r²SCAN is typically 20 to 30% too narrow, by our tests.", "r²SCAN can choose the wrong magnetic order, or give one to a crystal that really has none."], "values": {"formation_energy_with_its_atom_put_in_its_element_eV": 6.87, "the_same_with_no_atom_moved_eV": 7.0, "element_as": "O₂ molecules", "change_of_net_moment_muB": 0.0}, "structure": {"cell": {"a": 10.13, "b": 3.47, "c": 12.055}, "sites": [["Sr", "4c", 0.2507, 0.25, 0.1487], ["Gd", "4c", 0.4177, 0.25, 0.3888], ["Gd", "4c", 0.4255, 0.25, 0.8876], ["O", "4c", 0.0094, 0.25, 0.284], ["O", "4c", 0.1302, 0.25, 0.5185], ["O", "4c", 0.2145, 0.25, 0.8195], ["O", "4c", 0.4274, 0.25, 0.5793]], "relaxed_in": "r²SCAN", "starting_structure": "a measured one from the Crystallography Open Database"}, "ground_state": {"method": "r²SCAN", "program": "dft", "energy_above_hull_meV_per_atom": 0, "magnetic_order": "antiferromagnetic"}, "notes_on_the_results": {"notes": ["Of the sites that DFT relaxed, the cheapest is O2.", "Relaxing moves the nearest atoms: 3 Gd by 0.07 Å outwards on average; 2 Sr by 0.07 Å outwards on average.", "The crystal's gap in r²SCAN is 3.98 eV, and the vacancy leaves 2.0 electrons in it, about 3.0 eV above the valence band.", "A learned potential (PET-OMat) gave DFT its first guesses, and found no other low minimum by pushing the atoms around this vacancy. Also relaxed: O4, 0.07 eV higher (its largest move is Gd's 0.08 Å and its highest filled level lies about 3.1 eV above the valence band); O3, 0.09 eV higher (its largest move is Sr's 0.07 Å and its highest filled level lies about 2.8 eV above the valence band); O1, 0.12 eV higher (its largest move is Sr's 0.08 Å and its highest filled level lies about 3.2 eV above the valence band)."]}, "run_times": {"this_property": ["The learned potential PET-OMat, relaxations of a supercell with a vacancy (83 atoms, 4 defect positions): 61 s on 16 vCPUs (AMD EPYC).", "r²SCAN relaxation in a fixed cell, 5 runs (4 k-points, spin-polarised): from 64 s (84 atoms, 5 steps) to 1.9 min (83 atoms, 6 steps) on 16 vCPUs (AMD EPYC), summing to 7.5 min.", "r²SCAN single point, 9 runs (spin-polarised): from 44 s (28 atoms, 81 k-points) to 4.9 min (83 atoms, 3×3×3 k-mesh) on 16 vCPUs (AMD EPYC), summing to 21 min.", "r²SCAN single point (28 atoms, 12 k-points, spin-polarised): 42 s on 4 vCPUs (AMD EPYC).", "Together these used 8.0 vCPU-hours.", "Its runs, timed or not, include those on the perfect crystal, but not any shared ones behind its element's energy."]}}